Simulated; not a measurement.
{"formula": "CdIn4As4Se", "space_group": "R3m", "property": "point defect", "of": {"defect": "C on As's site", "site": ["As", "3a", 0, 0, 0.2484]}, "method": {"name": "r²SCAN+rVV10 supercell at one k-point, searched from several starting structures in PBEsol, corrected for its size, and set against HSE06's band edges", "program": "VASP 6.6.1, with our DFT code for the band edges and the permittivity, and pydefect 0.10.1 for the correction", "known_error": "Twenty-four acceptors' levels were 0.26 eV from measured ones on average, and mostly too deep; formation energies were 0.5 eV off for Schottky and Frenkel pairs, nearly all in halides, and a like calculation of neutral oxygen vacancies was 0.8 eV off."}, "notes": ["Only the nearest neighbours are listed, so longer bonds may be left out."], "caution": "Some of these results are doubtful; see the notes after them.", "values": {"host_band_gap_eV": 0.43, "stable_charges": [0, -1], "transition_levels": [{"charges": "0/-1", "above_valence_band_eV": 0.04, "below_conduction_band_eV": 0.39, "kind": "shallow acceptor"}], "formation_energy_with_fermi_level_at_valence_band_top_eV": {"0": 2.53, "-1": 2.57}, "formation_energy_with_fermi_level_in_mid_gap_eV": 2.35, "growth_for_these_energies": {"favours_the_defect": "most", "chemical_potentials_from_elements_at_0_K_eV": {"C": 0.0, "As": -0.72}, "in_equilibrium_with": ["the phases into which the crystal would decompose, in its place", "elemental C", "elemental In", "solid InAs from the Materials Project"]}}, "structure": {"cell": {"a": 4.299, "c": 52.852}, "sites": [["Cd", "3a", 0, 0, 0], ["In", "3a", 0, 0, 0.1983], ["In", "3a", 0, 0, 0.3986], ["In", "3a", 0, 0, 0.5978], ["In", "3a", 0, 0, 0.7984], ["As", "3a", 0, 0, 0.049], ["As", "3a", 0, 0, 0.2484], ["As", "3a", 0, 0, 0.4488], ["As", "3a", 0, 0, 0.8486], ["Se", "3a", 0, 0, 0.6474]], "relaxed_in": "r²SCAN+rVV10", "starting_structure": "a calculated one, made by putting other elements into a structure from the Materials Project or the Crystallography Open Database and relaxing it with the learned potential PET-OMat"}, "ground_state": {"method": "r²SCAN+rVV10", "program": "our DFT code", "energy_above_hull_meV_per_atom": 8, "magnetic_order": "none"}, "notes_on_the_results": {"notes": ["Charges from +1 to −1 were calculated, in a supercell of 70 atoms whose images lie 11.4 Å apart. There, at one mean-value k-point, away from Γ, VASP relaxed ten defect structures with PBEsol, and then, with r²SCAN+rVV10, the best at each charge that the defect held. A relaxation stops, often at its first step in the second functional, once it is predicted to gain under 4 meV more in the first or 8 meV in the second, and that gain is counted. One that runs out of steps may have up to 50 meV left. The size correction (after Kumagai and Oba) uses a static permittivity of 12.9 to 13.0 by axis, from our DFT code's perturbation theory with r²SCAN. That functional gives this crystal a direct gap of only 0.16 eV, so the permittivity is a rough one, from a coarse k-mesh that avoids the points of high symmetry. Of three sites it is on the one that is lowest at a charge of −1, by 0.34 and 0.58 eV in PBEsol. Its other charges were started only there, and on another site its levels may differ. Of the four sites that As has, only three were calculated.", "Aligned by the mean electrostatic potential, HSE06's valence-band top lies 0.14 eV below r²SCAN+rVV10's, and its conduction-band bottom 0.16 eV above r²SCAN+rVV10's, whose gap is 0.13 eV with the supercell's settings. Unless it is said below, a deep level stays put while those edges move, so its depth changes by that edge's shift.", "The level (0/−1) is shallow: no deeper state of its hole was found by a search that began in PBEsol, and a hydrogen-like model with a calculated band mass of 0.5 free-electron masses binds it by roughly 0.041 eV.", "At a charge of −1, it has 4 In at 2.22 to 2.25 Å, where As had 4 In at 2.62 to 2.65 Å.", "These energies put the crystal 8 meV per atom above its competing phases of other formulas, which is within the functional's error, so it is taken as level with them, which narrows the chemical potentials' range or fixes them.", "The remaining notes are on the crystal's structure and ground state.", "In r²SCAN+rVV10, a gap as narrow as this crystal's is often half the real one, or less."]}, "run_times": {"this_property": ["Our DFT code, r²SCAN single point, 2 runs (10 atoms): 9 s (49 k-points) and 22 s (169 k-points) on 4 vCPUs (AMD EPYC).", "Our DFT code, r²SCAN single point with band energies, 3 runs (10 atoms, 100 k-points): from 14 s (bands at 8 k-points) to 24 s (bands at 55 k-points) on 4 vCPUs (AMD EPYC), summing to 55 s.", "Our DFT code, HSE06 single point (10 atoms, 64 k-points): 96 s on 16 vCPUs (Intel Xeon).", "Our DFT code, HSE06 single point with band energies (10 atoms, 64 k-points, bands at 3 k-points): 1.9 min on 16 vCPUs (Intel Xeon 6975P-C).", "Our DFT code, r²SCAN single point with band energies (10 atoms, 100 k-points, bands at 4 k-points): 31 s on 4 vCPUs (Intel Xeon Platinum 8124M).", "Our DFT code, r²SCAN DFPT permittivity and Born charges with their ground state (10 atoms, 25 k-points): 6.9 min on 4 vCPUs (AMD EPYC).", "Our DFT code, r²SCAN DFPT Γ-point phonons with their ground state (10 atoms, 25 k-points): 43 min on 4 vCPUs (Intel Xeon Platinum 8488C).", "pydefect, finite-size charge corrections, 9 runs: 2 to 3 s each on 4 vCPUs (AMD EPYC), summing to 20 s.", "Its runs, timed or not, include those on the perfect crystal, and any on an element, but not those behind its hull of competing phases."]}}